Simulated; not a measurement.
{"formula": "SrAgScS3", "space_group": "P2_1/m", "property": "Seebeck coefficient against doping and temperature", "of": {"carriers": "electrons"}, "method": {"name": "Boltzmann equation at a constant relaxation time, on r²SCAN's bands with spin–orbit coupling", "program": "The DFT code and BoltzTraP2 26.3.1", "known_error": "In our tests on 18 doped crystals with gaps under 1 eV in r²SCAN, it missed 76 measured coefficients by 24 μV/K in the median, and nine in ten by under 100. Our checks add no k-points between the lines that a note describes, so a value can occasionally be off by several times what they show, above all where many bands cross near an edge, as in a supercell."}, "notes": ["Each mass is that of one parabolic band with as many electrons and the same conductivity or Seebeck coefficient. Those are of the electrons alone, and count the undoped crystal's own among them.", "The values without an axis are for grains of all orientations side by side. In so low a symmetry the axes are the conductivity's principal ones, which are found anew at each doping and temperature.", "While one sign of carrier conducts, the coefficient depends on how the relaxation time changes with energy, and not on its length. The second set of values has scattering in proportion to the density of states, which in doped crystals missed measurements by more, nearly always falling short, and sometimes had the wrong sign.", "The highest power factor is sought among the dopings of 10¹⁷ to 10²¹ per cm³ that give the coefficient the carriers' own sign, and leave the Fermi level within 0.5 eV of the gap.", "Doping only moves the Fermi level in the static crystal's bands, which is crude at 10²¹ per cm³. Phonon drag and polarons are left out, and whether the crystal can be so doped or so heated isn't calculated.", "The remaining notes are on the crystal's structure and ground state.", "r²SCAN puts Cu's and Ag's filled d levels too high, so such a compound's gap is typically 0.6 to 1.1 eV too narrow, and can close."], "caution": "Some of these results are doubtful; see the notes after them.", "values": {"net_doping_per_cm3": [1e+18, 1e+19, 1e+20, 1e+21], "seebeck_coefficient_microvolt_per_K": {"300 K": [-451, -258, -97, -20], "600 K": [-542, -346, -162, -40], "900 K": [-543, -395, -204, -58]}, "seebeck_coefficient_with_scattering_by_density_of_states_microvolt_per_K": {"300 K": [-402, -210, -59, 2], "600 K": [-491, -295, -119, -2], "900 K": [-522, -346, -161, -11]}, "seebeck_coefficient_by_axis_microvolt_per_K": {"best conducting": {"300 K": [-454, -260, -101, -23], "600 K": [-548, -352, -168, -45], "900 K": [-521, -402, -212, -67]}, "second": {"300 K": [-450, -257, -97, -16], "600 K": [-541, -345, -161, -29], "900 K": [-574, -392, -201, -42]}, "third": {"300 K": [-442, -247, -74, -48], "600 K": [-511, -313, -120, -73], "900 K": [-518, -353, -161, -90]}}, "conductivity_over_relaxation_time_1e18_per_ohm_m_s": {"300 K": [0.047, 0.47, 4.4, 30], "600 K": [0.044, 0.44, 4.2, 30], "900 K": [0.044, 0.4, 3.9, 28]}, "conductivity_over_relaxation_time_by_axis_1e18_per_ohm_m_s": {"best conducting": {"300 K": [0.066, 0.66, 6.4, 50], "600 K": [0.064, 0.63, 6.2, 50], "900 K": [0.068, 0.61, 5.9, 48]}, "second": {"300 K": [0.063, 0.62, 5.8, 37], "600 K": [0.058, 0.58, 5.5, 36], "900 K": [0.057, 0.53, 5.1, 34]}, "third": {"300 K": [0.013, 0.13, 1.1, 2.7], "600 K": [0.01, 0.099, 0.82, 3.0], "900 K": [0.0085, 0.077, 0.66, 3.2]}}, "undoped_seebeck_coefficient_microvolt_per_K": {"600 K": -213, "900 K": -173}, "undoped_seebeck_coefficient_with_scattering_by_density_of_states_microvolt_per_K": {"600 K": -566, "900 K": -402}, "undoped_seebeck_coefficient_by_axis_microvolt_per_K": {"best conducting": {"600 K": 51, "900 K": 16}, "second": {"600 K": -672, "900 K": -522}, "third": {"600 K": -392, "900 K": -285}}, "undoped_conductivity_over_relaxation_time_1e18_per_ohm_m_s": {"600 K": 0.00037, "900 K": 0.016}, "undoped_conductivity_over_relaxation_time_by_axis_1e18_per_ohm_m_s": {"best conducting": {"600 K": 0.00068, "900 K": 0.029}, "second": {"600 K": 0.00036, "900 K": 0.015}, "third": {"600 K": 7.5e-05, "900 K": 0.0027}}, "undoped_carriers_of_each_sign_per_cm3": {"600 K": 5300000000000000.0, "900 K": 2.5e+17}, "fermi_level_above_the_conduction_band_bottom_eV": {"300 K": [-0.07, -0.01, 0.1, 0.44], "600 K": [-0.2, -0.08, 0.07, 0.43], "900 K": [-0.34, -0.17, 0.04, 0.42]}, "conductivity_mass_in_electron_masses": {"300 K": [0.6, 0.6, 0.64, 0.94], "600 K": [0.64, 0.65, 0.68, 0.95], "900 K": [0.69, 0.7, 0.72, 0.99]}, "seebeck_mass_in_electron_masses": {"300 K": [0.72, 0.72, 0.75, 0.68], "600 K": [0.73, 0.73, 0.73, 0.66], "900 K": [0.72, 0.72, 0.72, 0.66]}, "highest_power_factor_over_relaxation_time_1e10_W_per_m_K2_s": {"300 K": 4.3, "600 K": 11, "900 K": 17}, "doping_at_that_power_factor_per_cm3": {"300 K": 6e+19, "600 K": 1e+20, "900 K": 2e+20}, "seebeck_coefficient_at_that_power_factor_microvolt_per_K": {"300 K": -128, "600 K": -151, "900 K": -160}, "gap_of_these_bands_eV": 0.99}, "structure": {"cell": {"a": 7.842, "b": 3.927, "c": 8.855, "beta": 106.18}, "sites": [["Ag", "2e", 0.1014, 0.25, 0.091], ["Sr", "2e", 0.2164, 0.25, 0.7491], ["Sc", "2e", 0.6764, 0.25, 0.6573], ["S", "2e", 0.1045, 0.25, 0.3717], ["S", "2e", 0.5519, 0.25, 0.3556], ["S", "2e", 0.7226, 0.25, 0.9664]], "relaxed_in": "r²SCAN", "starting_structure": "a calculated one from the Alexandria database"}, "ground_state": {"method": "r²SCAN", "program": "dft", "energy_above_hull_meV_per_atom": 45, "magnetic_order": "none"}, "notes_on_the_results": {"notes": ["The undoped crystal's own electrons and holes change the coefficient by 10 μV/K or more up to 10¹⁸ per cm³ at 900 K, and the second set's often at heavier doping and lower temperature too. Those values hang on the gap, and on giving electrons and holes the same relaxation time. r²SCAN usually makes a gap too narrow. HSE06 gives these bands a gap of 1.61 eV.", "The bands have a gap of 0.99 eV, against a gap of 0.99 eV without spin–orbit coupling.", "Within 0.3 eV of their bottom, the conduction bands have minima at the zone-boundary point k = (0, 0, 0.5) (one valley). Here k is in the reciprocal axes of the conventional cell. Valleys with a barrier of under 15 meV between them count as one. Where two bands cross, the interpolation can make the crossing look like a valley.", "The sums count the calculated bands' states within 1.2 eV of the band edges, with BoltzTraP2's limit on the Fermi function's argument (fd._FD_XMAX) set to 60. For the second set, our script finds the mean squared velocity at each energy in bins of 0.005 meV, on up to eight randomly shifted k-meshes.", "BoltzTraP2 interpolated the bands from 337 k-points that symmetry leaves distinct, and misses further points near the edges by about 1 meV. The crystal's lattice planes lie up to 8.5 Å apart, so each k-point near a band edge was put on a line of 12 across the zone, at right angles to those planes. As a check, the sums were repeated with lines of half as many, and with a Fourier series that is smoother from one line to the next, each time with other random shifts. That changes the given tables of Seebeck coefficients and conductivities by 1% or less, with a coefficient's size taken as at least 86 μV/K and at most 500.", "The undoped values hang on the gap, and the coefficient above all on the assumption that electrons and holes have the same relaxation time. At 600 K they hold only for a perfect crystal, since a real one's defects can outnumber so few carriers. At 300 K so few carriers cross the gap that they aren't given."]}, "run_times": {"this_property": ["r²SCAN+SOC single point with band energies, 3 runs (12 atoms, 36 k-points): from 13 s (bands at 48 k-points) to 48 s (bands at 79 k-points) on 16 vCPUs, summing to 76 s.", "r²SCAN+SOC single point with band energies (12 atoms, 36 k-points, bands at 148 k-points): 81 s on 16 vCPUs (Intel Xeon).", "BoltzTraP2, band interpolation and Boltzmann transport, 3 runs (12 atoms, 9 bands): from 12 s (337 irreducible k-points) to 15 s (230 irreducible k-points) on 4 vCPUs (AMD EPYC), summing to 41 s.", "BoltzTraP2, band interpolation and search for valleys (12 atoms, 9 bands, 195 irreducible k-points): 3 s on 4 vCPUs (AMD EPYC).", "Together these used 45 vCPU-minutes."]}}